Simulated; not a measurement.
{"formula": "Rb2KTiOF5", "space_group": "I4mm", "property": "effective masses", "method": {"name": "r²SCAN without spin–orbit coupling or phonons, as the bare bands' conductivity masses, averaged over each edge's carriers at 300 K", "program": "The DFT code and BoltzTraP2 26.3.1"}, "notes": ["A carrier's mass is the harmonic mean over directions.", "The distance to the next band is the least at one k-point, among the states within 0.1 eV of the edge.", "A density-of-states mass gives the effective density of states at 300 K, and can lie under the conductivity mass where a band isn't parabolic.", "Values are capped at 50 mₑ. A heavier mass is only rough, and the interpolation's noise can make it far too light.", "Coordinates of k are in the reciprocal axes of the conventional cell.", "The remaining notes are on the crystal's structure and ground state.", "In a wide-gap oxide of Ti, V, Nb, Ta, Mo or W, the gap in r²SCAN is typically 0 to 15% below the measured edge of absorption, by our tests."], "caution": "Some of these results are doubtful; see the notes after them.", "structure": {"cell": {"a": 6.26, "c": 8.93}, "sites": [["Rb", "4b", 0, 0.5, 0], ["K", "2a", 0, 0, 0.2435], ["Ti", "2a", 0, 0, 0.7596], ["O", "2a", 0, 0, 0.9499], ["F", "2a", 0, 0, 0.5243], ["F", "8c", 0.2169, 0.2169, 0.7342]], "relaxed_in": "r²SCAN", "starting_structure": "a calculated one from the Open Quantum Materials Database"}, "values": {"electron_mass_mₑ": 21, "electron_masses_by_direction_mₑ": {"in the ab plane": 14, "along c": "over 50"}, "electron_density_of_states_mass_mₑ": 18, "effective_density_of_conduction_states_at_300_K_per_cm3": 1.9e+21, "conduction_bottom_at": "zone-boundary point k = (0, 0, 1)", "distance_to_the_next_conduction_band_eV": 0.69, "hole_mass_mₑ": 11, "hole_masses_by_direction_mₑ": {"in the ab plane": 10, "along c": 14}, "hole_density_of_states_mass_mₑ": 15, "effective_density_of_valence_states_at_300_K_per_cm3": 1.4e+21, "valence_top_at": "Γ", "distance_to_the_next_valence_band_eV": 0.0}, "ground_state": {"method": "r²SCAN", "program": "dft", "energy_above_hull_meV_per_atom": 0, "magnetic_order": "none"}, "notes_on_the_results": {"notes": ["The conduction band comes within 0.02 eV of its bottom at Γ too.", "Electrons, whose edge lies at the zone-boundary point k = (0, 0, 1): 13.8 mₑ in the ab plane and 11000 along c, with a harmonic mean of 20.7. Their band comes within 0.02 eV of that edge at Γ, where the gap counts as direct. Their density-of-states mass, with all bands and valleys, is 18.1 mₑ. At the edge's own wavevector, the next band lies 0.98 eV higher. Among the states within 0.1 eV of the edge, that vertical distance falls to about 0.69 eV.", "Two bands meet at the valence top, to within 5 meV."], "on_the_method": {"known_error": "We have no test on bands as narrow as its electrons' and holes', whose masses depend strongly on the functional, and whose real carriers often hop as small polarons."}}, "run_times": {"this_property": ["r²SCAN single point with band energies (10 atoms, 75 k-points, bands at 40 k-points): 8 s on 4 vCPUs (AMD EPYC).", "r²SCAN single point with band energies, 3 runs (10 atoms, 75 k-points): from 14 s to 23 s (both of those: bands at 320 k-points) on 16 vCPUs (Intel Xeon), summing to 53 s.", "BoltzTraP2, band interpolation and Boltzmann transport (10 atoms, 4 bands, 198 irreducible k-points): 5 s on 4 vCPUs (AMD EPYC).", "Together these used 15 vCPU-minutes."]}}